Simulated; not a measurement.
{"material": "amorphous SiO₂/largely crystalline HfO₂ with an oxide layer of 50% Ce and 50% Ge", "family": "dipole layers between amorphous silica and largely crystalline hafnia", "design": {"dopant": "Ge", "codopant": "Ce", "share": 50}, "added_cations_1e14_per_cm2": {"Ce": 3.63, "Ge": 3.63}, "method": "Learned potentials made this structure. NEP89 quenched the two films, and PET-MAD relaxed them, and then, with every mass set to 25 u, melted the middle of the stack at 5000 K, held it at 3200 K for 4.5 ps, cooled it to 1400 K in 9 ps and then to 100 K, and relaxed it. r²SCAN at 500 eV (PAW, Γ point, dipole correction) then relaxed it for up to 12 steps, towards 0.12 eV/Å. Atoms tagged 0 stayed where the potentials put them, and those tagged 2 moved as one body. The undoped stacks' and crystalline oxides' values were calculated beforehand in the DFT code, with the same PAW files. A threshold shift is the vacuum step of a blank, which is the same stack with a layer of HfO₂, less this stack's.", "check_against_measurements": "This method missed its check: for six elements, differences between mean shifts were 0.32 V off, where 0.25 was allowed and predicting no change gives 0.44. That supports a large change's direction, and not its size. The other quantities are unchecked. No measured shift was compared for Ce. No measured shift was compared for Ge.", "limits": "There is no silicon channel, gate metal or fixed charge, and the layer was put at the interface by hand. The potentials have no explicit long-range electrostatics. PET-MAD's energies favour large dipoles more than r²SCAN's do, so it probably exaggerates differences between layers. The slab's free faces can set its gap. The melt's height is fixed by an assumed volume for each oxide, which the added thickness mostly repeats.", "note": "This is one small glass. Its step scatters from glass to glass by 0.6 to 1.2 V, depending on the layer, so only the mean of many is a prediction. A state's shares are as the DFT code divides it among the atoms, and another division would give other shares.", "zero_of_the_shifts": "The blank only adds HfO₂ to HfO₂, which should shift nothing, yet its vacuum step lies 0.26 ± 0.05 V from that of the stack with no layer, for an unknown cause. So the zero of these shifts is unsure by about that much, and those from the blank were mostly more negative than the measured ones.", "threshold_shift_of_all_cells_V": {"mean": -0.392, "standard_error": 0.061, "cells": 122, "mean_from_the_stack_with_no_layer": -0.126}, "r2SCAN": {"vacuum_step_hafnia_less_silica_eV": 0.331, "slab_gap_eV": 0.298, "highest_filled_state_shares": {"O": 0.96, "Si": 0.0, "Hf": 0.04, "Ge": 0.0, "Ce": 0.0}, "lowest_empty_state_shares": {"O": 0.05, "Si": 0.0, "Hf": 0.0, "Ge": 0.0, "Ce": 0.95}, "threshold_shift_V": -1.065, "largest_force_left_eV_per_angstrom": 0.1, "dopants": {"Ce": {"effective_coordination_number": 5.12, "oxygen_bond_angstrom": 2.244, "share_of_its_oxygens_on_Si": 0.42, "share_of_its_oxygens_on_Hf": 0.53}, "Ge": {"effective_coordination_number": 3.95, "oxygen_bond_angstrom": 1.753, "share_of_its_oxygens_on_Si": 0.19, "share_of_its_oxygens_on_Hf": 0.69}}, "Si_O_Si_bridges": 40, "oxygens_on_one_Si": 15, "O_O_bonds": 0}, "structure_from_the_learned_potentials": {"cell_angstrom": [10.5, 10.5, 29.0], "elements": "O O Si O O O O O O O Si O O O Si Si O O Si Si O O Si Si O O Si O Si Si O Si Si Si Si Si O Si Si O Si O Si O O O O O Si O O O O O O Si O O O O O O O Si O O Si O O O O O O Hf Hf Hf O O O Hf O O O O O Hf O O O Hf Hf Hf O O O Hf O O O O O Hf O O O O O O O Hf O O O O Hf O Hf O O Hf Hf O O O Hf O O O O O Hf O Hf Hf Hf Hf O Hf O O O Hf O Hf Ge O O O O O O Ce O Ce O O Ge O O Ce Ce Ge O O O O O Ge", "tags": "101000101101001011110110100000111000111111111010111100001000001000010111221122212111221111121222212112122121221211111212211122222221111211122221111111111111111111111111", "positions_angstrom": [[8.58, 8.7, 10.01], [10.096, 2.97, 5.993], [1.177, 9.51, 11.006], [10.276, 7.886, 8.116], [8.275, 9.634, 7.472], [0.673, 5.413, 7.234], [8.423, 4.902, 10.281], [6.567, 9.819, 5.328], [0.359, 5.864, 9.638], [2.704, 9.195, 11.384], [7.968, 6.648, 6.342], [6.768, 8.545, 11.936], [10.433, 0.871, 7.537], [6.603, 4.826, 8.334], [6.056, 7.066, 11.977], [10.237, 1.318, 5.982], [0.425, 8.08, 11.204], [2.669, 8.053, 16.702], [9.969, 0.318, 13.07], [1.014, 6.565, 11.068], [8.426, 7.992, 5.486], [4.019, 0.91, 10.444], [4.364, 0.86, 11.996], [3.906, 7.888, 7.892], [2.483, 6.785, 10.398], [9.047, 0.356, 5.358], [1.273, 0.52, 8.368], [5.052, 3.951, 6.512], [8.095, 9.594, 5.86], [8.754, 8.41, 8.424], [6.0, 3.997, 10.936], [3.549, 7.954, 10.797], [3.302, 2.23, 9.784], [2.573, 0.771, 5.828], [4.541, 2.48, 6.963], [5.128, 10.182, 5.993], [5.636, 1.782, 12.448], [3.556, 8.273, 15.365], [8.382, 8.64, 11.642], [4.471, 7.334, 11.94], [6.835, 5.009, 9.961], [9.899, 5.35, 18.031], [2.91, 0.548, 14.334], [3.001, 3.298, 10.949], [0.077, 3.41, 10.89], [2.347, 10.496, 7.264], [9.806, 1.87, 13.455], [4.578, 6.407, 7.743], [9.854, 4.337, 9.853], [0.892, 5.586, 12.267], [6.434, 6.476, 10.51], [7.633, 3.553, 13.262], [7.896, 7.128, 7.911], [5.435, 1.147, 6.675], [3.135, 2.264, 6.167], [9.962, 4.317, 6.955], [0.607, 0.198, 11.901], [4.354, 2.448, 8.569], [2.32, 7.533, 7.653], [6.473, 6.124, 5.984], [8.878, 5.3, 6.232], [1.109, 0.936, 5.148], [4.2, 8.41, 9.392], [0.96, 6.769, 8.128], [9.624, 3.639, 8.402], [4.681, 8.892, 6.878], [5.628, 5.337, 7.135], [1.872, 1.818, 9.104], [3.78, 10.468, 5.069], [10.319, 9.854, 14.291], [5.123, 1.572, 17.733], [1.002, 9.876, 9.451], [5.829, 5.75, 21.921], [7.083, 2.248, 23.502], [8.872, 0.539, 18.498], [3.505, 0.882, 18.654], [8.552, 5.752, 22.107], [5.829, 2.249, 21.92], [5.791, 0.5, 23.877], [5.26, 5.441, 15.421], [5.79, 7.505, 23.876], [2.449, 9.646, 19.166], [2.074, 0.803, 17.203], [6.96, 1.347, 15.216], [0.537, 4.001, 23.868], [9.668, 7.501, 22.395], [8.908, 7.395, 12.526], [1.863, 7.349, 19.793], [6.712, 3.885, 15.971], [3.375, 7.856, 18.573], [6.41, 8.198, 17.071], [7.086, 9.247, 23.502], [10.021, 0.326, 20.134], [3.304, 2.252, 22.116], [5.832, 9.246, 21.919], [9.666, 4.001, 22.394], [0.537, 0.5, 23.869], [2.101, 5.358, 18.198], [8.553, 9.25, 22.108], [2.782, 2.7, 18.974], [9.351, 4.989, 14.826], [4.416, 7.504, 22.406], [8.686, 2.538, 18.107], [8.233, 7.499, 23.925], [2.978, 4.001, 23.928], [4.632, 7.604, 20.285], [5.79, 4.003, 23.877], [5.11, 8.852, 15.543], [8.231, 4.001, 23.921], [1.828, 9.25, 23.502], [9.897, 7.431, 20.23], [0.536, 7.501, 23.869], [3.83, 6.747, 14.852], [7.815, 9.672, 17.174], [5.938, 6.058, 19.648], [10.217, 9.326, 17.99], [9.537, 9.24, 16.02], [0.58, 5.745, 21.912], [7.344, 4.809, 19.176], [1.83, 5.748, 23.501], [7.085, 5.751, 23.502], [9.904, 4.132, 20.253], [7.348, 0.294, 19.647], [6.946, 7.804, 19.041], [9.667, 0.502, 22.396], [3.301, 9.253, 22.116], [2.977, 0.501, 23.931], [3.302, 5.752, 22.115], [0.576, 2.249, 21.914], [8.233, 0.499, 23.924], [4.418, 0.502, 22.407], [0.32, 3.266, 16.413], [8.372, 6.714, 14.355], [0.608, 9.116, 19.783], [5.977, 9.494, 19.909], [4.418, 4.003, 22.405], [4.154, 4.094, 16.717], [5.337, 2.387, 16.044], [1.63, 1.465, 14.721], [0.578, 9.246, 21.914], [8.55, 2.25, 22.108], [1.83, 2.25, 23.5], [2.976, 7.501, 23.929], [0.526, 5.846, 19.749], [0.885, 1.62, 16.313], [4.936, 3.998, 13.956], [4.987, 6.598, 17.75], [1.732, 4.373, 14.419], [7.853, 8.704, 14.841], [2.992, 1.209, 12.814], [6.896, 6.563, 15.898], [8.562, 2.958, 15.102], [4.464, 4.668, 19.722], [0.759, 5.378, 16.0], [9.787, 0.857, 16.41], [4.844, 9.961, 12.619], [8.861, 4.095, 18.819], [4.536, 0.383, 20.323], [4.892, 9.297, 18.159], [1.444, 3.402, 12.605], [6.38, 10.16, 14.012], [3.426, 4.189, 18.395], [8.635, 10.133, 12.319], [4.313, 0.997, 14.991], [9.985, 7.312, 15.611], [2.773, 9.43, 14.483], [6.474, 6.269, 13.324], [6.037, 3.503, 12.646]]}, "structure_after_r2SCAN": {"cell_angstrom": [10.5, 10.5, 29.0], "elements": "O O Si O O O O O O O Si O O O Si Si O O Si Si O O Si Si O O Si O Si Si O Si Si Si Si Si O Si Si O Si O Si O O O O O Si O O O O O O Si O O O O O O O Si O O Si O O O O O O Hf Hf Hf O O O Hf O O O O O Hf O O O Hf Hf Hf O O O Hf O O O O O Hf O O O O O O O Hf O O O O Hf O Hf O O Hf Hf O O O Hf O O O O O Hf O Hf Hf Hf Hf O Hf O O O Hf O Hf Ge O O O O O O Ce O Ce O O Ge O O Ce Ce Ge O O O O O Ge", "tags": "101000101101001011110110100000111000111111111010111100001000001000010111221122212111221111121222212112122121221211111212211122222221111211122221111111111111111111111111", "positions_angstrom": [[8.567, 8.714, 9.993], [10.096, 2.97, 5.993], [1.18, 9.512, 10.985], [10.276, 7.886, 8.116], [8.275, 9.634, 7.472], [0.673, 5.413, 7.234], [8.424, 4.898, 10.28], [6.567, 9.819, 5.328], [0.343, 5.869, 9.636], [2.699, 9.188, 11.379], [7.968, 6.648, 6.342], [6.763, 8.53, 11.919], [10.433, 0.871, 7.537], [6.603, 4.826, 8.334], [6.048, 7.056, 11.953], [10.237, 1.318, 5.982], [0.412, 8.093, 11.192], [2.681, 8.09, 16.555], [9.972, 0.32, 13.004], [0.999, 6.577, 11.063], [8.426, 7.992, 5.486], [4.022, 0.883, 10.377], [4.416, 0.849, 11.917], [3.906, 7.888, 7.892], [2.459, 6.796, 10.366], [9.047, 0.356, 5.358], [1.273, 0.52, 8.368], [5.052, 3.951, 6.512], [8.095, 9.594, 5.86], [8.754, 8.41, 8.424], [5.987, 3.984, 10.894], [3.537, 7.95, 10.783], [3.299, 2.22, 9.764], [2.573, 0.771, 5.828], [4.541, 2.48, 6.963], [5.128, 10.182, 5.993], [5.699, 1.758, 12.363], [3.57, 8.296, 15.219], [8.37, 8.63, 11.616], [4.461, 7.301, 11.904], [6.841, 5.001, 9.952], [9.92, 5.431, 17.86], [2.932, 0.573, 14.234], [3.021, 3.295, 10.92], [0.085, 3.423, 10.892], [2.347, 10.496, 7.264], [9.754, 1.852, 13.412], [4.578, 6.407, 7.743], [9.855, 4.338, 9.854], [0.918, 5.6, 12.263], [6.44, 6.468, 10.493], [7.665, 3.609, 13.193], [7.896, 7.128, 7.911], [5.435, 1.147, 6.675], [3.135, 2.264, 6.167], [9.962, 4.317, 6.955], [0.608, 0.234, 11.832], [4.354, 2.448, 8.569], [2.32, 7.533, 7.653], [6.473, 6.124, 5.984], [8.878, 5.3, 6.232], [1.109, 0.936, 5.148], [4.201, 8.413, 9.387], [0.96, 6.769, 8.128], [9.624, 3.639, 8.402], [4.681, 8.892, 6.878], [5.628, 5.337, 7.135], [1.862, 1.824, 9.097], [3.78, 10.468, 5.069], [10.367, 9.839, 14.194], [5.177, 1.67, 17.569], [1.021, 9.855, 9.425], [5.867, 5.849, 21.764], [7.122, 2.347, 23.345], [8.904, 0.629, 18.365], [3.578, 0.942, 18.494], [8.59, 5.852, 21.95], [5.868, 2.348, 21.763], [5.83, 0.599, 23.72], [5.296, 5.524, 15.334], [5.828, 7.604, 23.719], [2.485, 9.734, 19.008], [2.198, 0.831, 16.964], [6.974, 1.413, 15.079], [0.575, 4.1, 23.711], [9.706, 7.6, 22.238], [8.901, 7.365, 12.462], [1.888, 7.426, 19.606], [6.748, 3.956, 15.852], [3.414, 7.96, 18.43], [6.447, 8.262, 16.96], [7.124, 9.346, 23.345], [10.07, 0.429, 19.963], [3.342, 2.35, 21.959], [5.87, 9.345, 21.761], [9.705, 4.1, 22.237], [0.576, 0.599, 23.712], [2.096, 5.392, 18.037], [8.592, 9.349, 21.951], [2.801, 2.739, 18.782], [9.442, 5.006, 14.738], [4.454, 7.602, 22.249], [8.71, 2.632, 17.906], [8.272, 7.598, 23.768], [3.017, 4.1, 23.771], [4.664, 7.696, 20.117], [5.829, 4.102, 23.72], [5.128, 8.857, 15.395], [8.269, 4.1, 23.763], [1.867, 9.349, 23.345], [9.924, 7.531, 20.067], [0.575, 7.6, 23.712], [3.828, 6.772, 14.706], [7.842, 9.75, 17.03], [5.959, 6.125, 19.527], [10.254, 9.392, 17.852], [9.569, 9.27, 15.927], [0.618, 5.844, 21.755], [7.363, 4.898, 19.0], [1.868, 5.848, 23.344], [7.124, 5.85, 23.344], [9.913, 4.22, 20.086], [7.391, 0.38, 19.505], [6.973, 7.866, 18.903], [9.705, 0.601, 22.239], [3.34, 9.352, 21.959], [3.016, 0.6, 23.774], [3.34, 5.851, 21.958], [0.615, 2.348, 21.757], [8.271, 0.598, 23.766], [4.456, 0.601, 22.25], [0.411, 3.304, 16.316], [8.408, 6.703, 14.306], [0.653, 9.21, 19.649], [6.02, 9.581, 19.773], [4.456, 4.102, 22.248], [4.158, 4.158, 16.571], [5.343, 2.475, 15.878], [1.63, 1.499, 14.549], [0.617, 9.345, 21.757], [8.588, 2.349, 21.951], [1.869, 2.349, 23.343], [3.014, 7.6, 23.772], [0.539, 5.949, 19.62], [0.942, 1.654, 16.176], [4.946, 3.965, 13.9], [5.01, 6.674, 17.572], [1.847, 4.385, 14.361], [7.871, 8.728, 14.735], [3.046, 1.224, 12.715], [6.956, 6.605, 15.822], [8.601, 2.989, 15.056], [4.472, 4.757, 19.553], [0.826, 5.435, 15.932], [9.836, 0.91, 16.274], [4.88, 9.948, 12.534], [8.882, 4.18, 18.656], [4.588, 0.47, 20.154], [4.938, 9.393, 17.995], [1.495, 3.406, 12.592], [6.408, 10.185, 13.945], [3.435, 4.245, 18.242], [8.634, 10.123, 12.276], [4.339, 1.011, 14.885], [10.006, 7.336, 15.528], [2.787, 9.456, 14.344], [6.459, 6.264, 13.305], [6.064, 3.49, 12.598]]}, "run_times": ["melt and quench of 2 cells with the learned potential PET-MAD, 64 runs (168 atoms): 2,917 to 5,629 s each on 4 vCPUs (AMD EPYC, Intel Xeon).", "r²SCAN relaxation, 128 runs (168 atoms): 474 to 12,619 s each on 16 vCPUs (AMD EPYC, Intel Xeon).", "HSE06 single point, 4 runs (168 atoms): 518 to 1,249 s each on 16 vCPUs (AMD EPYC, Intel Xeon)."]}